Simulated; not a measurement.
{"formula": "Ta2WGe6", "space_group": "C222", "property": "optical response and colour of a metal", "method": {"name": "r²SCAN", "program": "dft", "known_error": "In our tests on 21 metals, its reflectance near 633 nm missed the measured one by 4 percentage points in the median, but by 19 to 28 in copper, TiN and AuAl₂, and in an earlier test by 38 in VN."}, "notes": ["The spectrum is that of independent particles, without local fields or spin–orbit coupling. The free electrons' damping isn't calculated, but taken as 0.1 eV. The transitions between bands are smeared by 0.1 eV, and their lifetimes, which would smooth peaks and dips, are left out.", "A reflectance is a flat surface's at normal incidence, and the colour is that of its mirror reflection in daylight. They and ε are means over polarisations. The film is free-standing and has that mean ε, and the sunlight is AM1.5G. The sphere is far smaller than the wavelength, and a value for a range is a mean over photon energy.", "The lowest plasmon is taken as the first energy at which ε₁ rises through zero with an ε₂ under 2, or under 5 if that zero is sharp. The strongest peak of energy loss can lie far higher. Over 8 eV ε₁ often grazes zero, so the plasmon can be many eV wide, and another zero could have counted. Its energy hasn't been tested against measurement."], "structure": {"cell": {"a": 4.914, "b": 8.587, "c": 6.702}, "sites": [["Ta", "4k", 0.25, 0.25, 0.6645], ["W", "2a", 0, 0, 0], ["Ge", "4g", 0, 0.3346, 0], ["Ge", "8l", 0.2463, 0.4195, 0.3311]], "relaxed_in": "r²SCAN", "starting_structure": "a calculated one from the Alexandria database"}, "values": {"unscreened_plasma_energy_of_free_electrons_eV": 2.91, "least_unscreened_plasma_energy_over_polarisations_eV": 2.69, "polarisation_of_plasmon_and_onset": "along a", "lowest_plasmon_eV": 20.01, "interband_onset_eV": null, "reflectance_percent": {"450 nm": 55, "550 nm": 57, "633 nm": 56, "650 nm": 56}, "permittivity_at_633_nm": {"ε1": 20, "ε2": 32}, "interband_ε2": {"0.5 eV": 49, "0.75 eV": 46, "1 eV": 34, "1.25 eV": 20, "1.5 eV": 18, "2 eV": 32, "3 eV": 25, "5 eV": 18}, "colour_CIELAB": {"L*": 80, "a*": -1, "b*": 1, "C*": 2}, "sunlight_absorbed_by_an_opaque_piece_percent": 45, "daylight_through_a_10_nm_film_percent": 13, "width_of_hyperbolic_range_eV": 0.0, "absorption_of_a_small_sphere_in_water_um2_per_um3": {"400 to 700 nm": 7.5, "700 to 1350 nm": 3.5}, "mean_interband_ε2_from_800_to_2500_nm": 33}, "ground_state": {"method": "r²SCAN", "program": "dft", "energy_above_hull_meV_per_atom": 90, "magnetic_order": "none"}, "notes_on_the_results": {"notes": ["The free electrons' plasma energy is 2.91 eV (3.2 along a, 2.7 along b and 2.8 along c). The plasmon is given for light polarised along a, where the crystal conducts best. That polarisation's ε₁ first rises through zero at 0.39 eV, but with an ε₂ of 75 that is too damped to count as a plasmon. The lowest zero that is sharp, or has little loss, is the plasmon at 20.01 eV.", "Up to 8 eV, the mean ε₂ of the transitions between bands has local peaks of 49 at 0.6 eV and 32 at 2.1 eV. For light polarised along a, the ε₂ of the transitions between bands is already over 1 at 0.3 eV, the lowest energy that is looked at, so no onset is given. A clear window, in which it stays under 1 just above the plasmon, is looked for only where the plasmon lies under 5 eV.", "At 633 nm, depending on the polarisation, it reflects 57% along a, 59% along b and 54% along c, a contrast of 6 points by the unrounded values.", "Between 0.5 and 5 eV, a small sphere of it in water absorbs with its most prominent peak at 1.24 eV, where its cross-section for each volume is 4.3 μm² per μm³ and ε is 6.5 + 24i for the polarisation that absorbs most. By 5 eV that cross-section has risen further, to 28. The sphere's plasmon needs ε₁ near −3.5 and a small ε₂.", "From 4.65 eV to 5.67 eV, ε₁ is negative for one polarisation and positive for another, and that is the widest of several such stretches. But to count as hyperbolic it has to be larger in size than ε₂ in both, and no such range is 0.05 eV wide. Within that stretch it comes nearest at 4.92 eV, where ε is 1.3 + 16i along a, 2.2 + 17i along b and −3.2 + 23i along c."]}, "run_times": {"this_property": ["r²SCAN single point with independent-particle optics (9 atoms, 480 k-points, 240-point k-mesh for the optics, 121 bands, k·p interpolation between the k-points): 98 s on 4 vCPUs (AMD EPYC)."]}}